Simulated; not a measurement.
{"formula": "AgBS2", "space_group": "P2_1", "property": "spin–orbit splittings at the band edges", "method": {"name": "r²SCAN with spin–orbit coupling", "program": "dft", "known_error": "In our tests on 11 semiconductors with no atom heavier than tellurium, r²SCAN's split-off energies were typically 5% under the measured ones (in Carrier and Wei, arXiv:cond-mat/0403409), while its gaps are usually too narrow, and its spin splittings have had only one test against measurement (Sakano et al., arXiv:1205.3005)."}, "notes": ["The bands, and so the gap, were made self-consistent with spin–orbit coupling, with no atom moved.", "Coordinates of k are in the reciprocal axes of the conventional cell.", "The remaining notes are on the crystal's structure and ground state.", "r²SCAN puts Cu's and Ag's filled d levels too high, so such a compound's gap is typically 0.6 to 1.1 eV too narrow, and can close."], "structure": {"cell": {"a": 4.269, "b": 4.854, "c": 7.511, "beta": 100.23}, "sites": [["Ag", "2a", 0.1778, 0, 0.1153], ["B", "2a", 0.102, 0.1016, 0.6133], ["S", "2a", 0.1599, 0.2962, 0.407], ["S", "2a", 0.2931, 0.2141, 0.8305]], "relaxed_in": "r²SCAN", "starting_structure": "a calculated one from the Alexandria database"}, "values": {"r²SCAN_gap_without_the_coupling_eV": 1.9, "r²SCAN_gap_with_the_coupling_eV": 1.87, "valence_top_at": "near k = (0, 0.46, 0.5)", "conduction_bottom_at": "near k = (0.06, 0.25, −0.42)", "valence_spin_splitting_meV": 20, "conduction_spin_splitting_meV": 14}, "ground_state": {"method": "r²SCAN", "program": "dft", "energy_above_hull_meV_per_atom": 72, "magnetic_order": "none"}, "notes_on_the_results": {"notes": ["Without the coupling, neither edge is a threefold level that lies clear of the other bands, so no split-off energy is given.", "Spins at the valence edge: the band's two branches lie 20 meV apart. The edge lies 0.054 Å⁻¹ from the zone-boundary point k = (0, 0.5, 0.5), where time reversal makes them meet, and 14 meV higher than the band there. The mean of the two branches is higher at the edge too, and without the coupling the edge already lies 0.06 Å⁻¹ from that point. So it has been moved by something besides the splitting, and no linear coefficient describes it. Close to that point the band's branches part by 2αk, with α of 0.46 eV Å along [0 1 0] and next to nothing across it, which doesn't count as the edge's.", "Spins at the conduction edge: the band's two branches lie 14 meV apart. The edge is a valley away from the k-points at which time reversal makes them meet, so it has no linear coefficient. Of such points the band comes nearest to the edge at the zone-boundary point k = (0, 0, 0.5), 114 meV higher, near which its branches part by 2αk, with α of 0.09 eV Å roughly along [2 0 1] and next to nothing across it.", "The remaining notes are on the crystal's structure and ground state.", "The crystal lies 72 meV per atom above another structure of this formula, one built by analogy with a form of NaBS₂, in space group R3c."]}, "run_times": {"this_property": ["r²SCAN+SOC single point with band energies (8 atoms, 75 k-points, with a search for the band edges over many further k-points): 20 s on 16 vCPUs (AMD EPYC)."]}}